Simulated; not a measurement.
{"formula": "Sr2FeNbO6", "space_group": "Fm-3m", "property": "refractive index and optical absorption", "method": {"name": "r²SCAN+U by independent particles, moved to HSE06's gap, without excitons, local fields, phonons or spin–orbit coupling", "program": "dft", "known_error": "We have no test on magnets, and in our tests on 54 other crystals with direct gaps over 1.2 eV, it missed the refractive index measured below the gap by 3% on average."}, "notes": ["In a magnet one shift for all transitions is crude, and those within an ion's own shell, which colour many such crystals, are missing. Its magnetic order, with its orbitals, has less symmetry than the given structure, and so adds to any difference between polarisations. Domains, or warmth, would average that part out.", "The onsets share the error of HSE06's gap. In our tests on 44 magnetic insulators of 3d metals, HSE06 missed the measured gap, mostly an edge of absorption, by 0.7 eV on average, and was usually too wide.", "The remaining notes are on the crystal's structure and ground state.", "The crystal lies 7 meV per atom above another structure of this formula, one from OQMD in space group I4/m.", "In our tests on oxides, the gap in r²SCAN with a U missed measured ones by 0.5 eV on average, and was about as often too wide as too narrow.", "r²SCAN+U can choose the wrong magnetic order, or give one to a crystal that really has none."], "caution": "Some of these results are doubtful; see the notes after them.", "structure": {"cell": {"a": 7.959}, "sites": [["Sr", "8c", 0.25, 0.25, 0.25], ["Fe", "4a", 0, 0, 0], ["Nb", "4b", 0.5, 0.5, 0.5], ["O", "24e", 0.2518, 0, 0]], "relaxed_in": "r²SCAN+U (U = 2.5 eV on Fe)", "starting_structure": "a calculated one from the Materials Project"}, "values": {"refractive_index_at_long_wavelengths": 2.15, "electronic_permittivity": 4.62, "refractive_index_at_589_nm": 2.23, "abbe_number": 20, "onset_of_direct_absorption_at_1_per_μm_eV": 3.61, "onset_above_band_gap_eV": 0.1, "onset_of_direct_absorption_at_10_per_μm_eV": 4.33, "direct_absorption_at_589_nm_per_μm": 0, "efficiency_of_an_ideal_solar_cell_0.5_μm_thick_by_direct_absorption_percent": 0.9}, "ground_state": {"method": "r²SCAN+U", "program": "dft", "energy_above_hull_meV_per_atom": 7, "magnetic_order": "antiferromagnetic"}, "notes_on_the_results": {"notes": ["Every transition is moved up by 0.93 eV, which makes the least direct gap 3.56 eV, as in HSE06. The band gap in HSE06 is 3.51 eV, and without phonons nothing is absorbed between the two.", "The transition across r²SCAN+U's least direct gap is weak: its Kane energy 2|p|²/m is 0.28 eV, as a mean over polarisations. That is summed over the 2 transitions within about 0.03 eV of the lowest. The first transition at that point whose mean Kane energy is 1 eV or more lies 1.16 eV higher.", "Some polarisation reaches 1 per μm at 3.60 eV, and at 3.75 eV all of them do, a spread of 0.15 eV.", "Up to 11 eV, the mean ε₂, smoothed by 0.1 eV, has peaks of 0.79 at 3.8 eV, 8.8 at 5.2 eV, 6.0 at 6.5 eV and 4.9 at 9.8 eV.", "The order of its spins splits polarisations that the given structure makes alike, so the spread of the onsets is unsure, and the birefringence may owe something to that order."]}, "run_times": {"this_property": ["HSE06 single point with band energies (20 atoms, 32 k-points, bands at 1 k-point, spin-polarised): 32 s on 16 vCPUs (AMD EPYC).", "r²SCAN+U single point with independent-particle optics (20 atoms, 196 k-points, 182 bands, k·p interpolation between the k-points, spin-polarised): 58 s on 16 vCPUs (AMD EPYC).", "r²SCAN+U single point with independent-particle optics (20 atoms, 196 k-points, 1 k-point for the optics, 71 empty bands, spin-polarised): 30 s on 16 vCPUs (AMD EPYC).", "Together these used 32 vCPU-minutes."]}}